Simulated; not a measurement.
{"formula": "CdZn4Se5", "space_group": "P3m1", "property": "piezoelectric response", "method": {"name": "r²SCAN, from the Berry phases and stresses of strained cells, the Born charges and the vibrations at Γ, at 0 K", "program": "dft", "known_error": "In our tests of r²SCAN on three crystals like wurtzite, d₃₃ was 2 to 20% from the measured one, and a soft crystal's coefficients, or those whose electrons' and atoms' parts largely cancel, can be much further off."}, "notes": ["The coefficients are the independent ones of one domain, in Voigt's notation, with x along a and y in the plane of a and b. e is for a held strain, and d for a free crystal. Both change sign in the inverted crystal.", "The remaining notes are on the crystal's structure and ground state.", "The gap in r²SCAN is typically 20 to 30% too narrow, by our tests."], "caution": "Some of these results are doubtful; see the notes after them.", "values": {"largest_longitudinal_e_C_per_m2": 0.12, "largest_longitudinal_d_pC_per_N": 2.4, "largest_shear_d_pC_per_N": 4.3, "size_of_hydrostatic_d_pC_per_N": 0.7, "largest_longitudinal_g_mV_m_per_N": 28.5, "largest_thickness_coupling_k2_percent": 0.2, "largest_shear_thickness_coupling_k2_percent": 0.3, "largest_clamped_film_e31f_C_per_m2": 0.11, "largest_harvesting_figure_GPa": 0.15, "e_C_per_m2": {"e15": -0.07, "e22": 0.07, "e31": -0.08, "e33": 0.04}, "d_pC_per_N": {"d15": -3.4, "d22": 1.4, "d31": -0.8, "d33": 0.9}, "elastic_constants_GPa": {"C11": 94.8, "C12": 46.1, "C13": 37.4, "C33": 120, "C44": 20.5, "C14": 0.0}}, "structure": {"cell": {"a": 4.056, "c": 33.552}, "sites": [["Cd", "1a", 0, 0, 0], ["Cd", "1a", 0, 0, 0.2086], ["Zn", "1a", 0, 0, 0.4083], ["Zn", "1a", 0, 0, 0.6026], ["Zn", "1a", 0, 0, 0.7969], ["Zn", "1b", "1/3", "2/3", 0.1024], ["Zn", "1b", "1/3", "2/3", 0.3112], ["Zn", "1b", "1/3", "2/3", 0.5055], ["Zn", "1b", "1/3", "2/3", 0.6997], ["Zn", "1b", "1/3", "2/3", 0.8938], ["Se", "1a", 0, 0, 0.0787], ["Se", "1a", 0, 0, 0.2872], ["Se", "1a", 0, 0, 0.4816], ["Se", "1a", 0, 0, 0.6758], ["Se", "1a", 0, 0, 0.8701], ["Se", "1b", "1/3", "2/3", 0.1753], ["Se", "1b", "1/3", "2/3", 0.3844], ["Se", "1b", "1/3", "2/3", 0.5787], ["Se", "1b", "1/3", "2/3", 0.773], ["Se", "1b", "1/3", "2/3", 0.9667]], "relaxed_in": "r²SCAN", "starting_structure": "a calculated one from the Alexandria database"}, "ground_state": {"method": "r²SCAN", "program": "dft", "energy_above_hull_meV_per_atom": 20, "magnetic_order": "none"}, "notes_on_the_results": {"notes": ["The longitudinal e is largest in size along (x, y, z) = (0.00, −0.91, 0.42), at −0.12 C/m². Of that, +0.32 comes from the electrons with the atoms held, and −0.44 from the atoms' shifts.", "A plate's most nearly longitudinal thickness vibration has a coupling k² of up to 0.2%, with the plate's normal along (x, y, z) = (0.00, −0.90, 0.44). Along it, the static permittivity with the cell held is 9.4, and the stiffness against stretching is 91 GPa. A shear thickness vibration's k² is up to 0.3%, with the normal along (x, y, z) = (0.43, 0.86, 0.26). Its motion is along (x, y, z) = (0.61, −0.47, 0.64), with an e of 0.08 C/m² in size and a stiffness at zero field of 24.1 GPa. The static permittivity along that normal is 9.4.", "In a film that its substrate holds in the plane, the transverse coefficient e₃₁,f, which is the charge on its faces for a stretch in the plane, is up to 0.11 C/m² in size, with the film's normal along (x, y, z) = (0.65, 0.65, 0.39). With that normal, e₃₁,f is +0.11 C/m² for a stretch along (x, y, z) = (−0.06, −0.46, 0.88), against +0.06 for one across that. Of the +0.11, −0.64 comes from the electrons with the atoms held, and +0.75 from the atoms' shifts. The harvesting figure e₃₁,f²/ε is up to 0.15 GPa, with the normal along (x, y, z) = (0.68, 0.63, 0.38), where the film's relative permittivity is 9.4.", "In size, the largest longitudinal d is 2.4 pC/N, along (x, y, z) = (0.00, −0.91, 0.41). The largest voltage coefficient g of a plate with electrodes on its faces, which is d over the free crystal's permittivity, both along its normal, is 28.5 mV m/N, along (x, y, z) = (0.00, −0.91, 0.41). The largest shear coefficient of any cut is 4.3 pC/N in size, with the field along a, and the shear in a plane that contains the field. The hydrostatic coefficient, which is the polarisation that an equal pressure on all sides gives, is 0.7 pC/N in size. For a field along the polar axis, in whichever sense gives the larger result, the least of the three principal strain coefficients is −0.8 pC/N. That is no further from zero than its error of 0.8 pC/N, so its sign isn't settled.", "The electrons' and the atoms' parts largely cancel, so e and the figures that follow from it are rough.", "The lowest vibration at Γ, at 19 cm⁻¹, is too near zero to tell whether the crystal would distort.", "The remaining notes are on the crystal's structure and ground state.", "Another structure of this formula, one from the Materials Project in space group I-4m2, lies 11 meV per atom below the crystal."]}, "run_times": {"this_property": ["r²SCAN DFPT Γ-point phonons, permittivity and Born charges with their ground state (20 atoms, 64 k-points, 242-point k-mesh for the density and further k-points of its own for the field's response): 5.1 min on 16 vCPUs (Intel Xeon).", "r²SCAN single point with Berry-phase polarisation (20 atoms, 64 k-points): 41 s on 4 vCPUs (Intel Xeon).", "r²SCAN single point with Berry-phase polarisation, 4 runs (20 atoms, 64 k-points): 16 to 32 s each on 16 vCPUs, summing to 99 s.", "Together these used 1.8 vCPU-hours."]}}